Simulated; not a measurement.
{"formula": "Fe6PdPt", "space_group": "Cmmm", "property": "magnetic ground state among collinear orders", "method": {"name": "r²SCAN", "program": "dft", "known_error": "On metals of V to Ni other than oxides and halides in our tests, it told rightly whether a magnet has a net moment or is an antiferromagnet in 82 of 96, made strong magnets' net moments 14% too large on average, and gave moments to 13 of 22 that have no magnetic order. Its competing phases and elements may have used any of our builds. Put on one zero, their energies agreed within 0.13 meV per atom in nine of ten, but about one magnetic run in fifty ended in another state."}, "notes": ["The moments are spins alone, and a site's is that within a sphere whose radius is about 0.4 of its atom's shortest bond.", "A label such as Fe1 counts that element's sites, in the structure's order.", "The values with spin–orbit coupling rest on a further run, with no atom moved and the spins started along c. All the others leave it out.", "Moments that are too large can reverse the polarisation's sign, as they do in iron.", "r²SCAN puts the magnetic metals Cr, Fe and Co too low in energy beside many of their compounds, so one that has been made can seem unstable, most of all where that element is among its competing phases.", "In our tests r²SCAN made most magnetic metals' net moments too large, a few by over half. A weak moment can be several times too large, and even a large one may not be real."], "caution": "Some of these results are doubtful; see the notes after them.", "values": {"magnetic_order": "ferromagnetic", "kind_of_order_is_decided_in_this_method": true, "net_moment_μB_per_formula_unit": 18.43, "magnetisation_T": 2.07, "site_moments_μB": {"Fe1": 3.14, "Fe2": 3.15, "Fe3": 2.86, "Pd": 0.43, "Pt": 0.5}, "spin_polarisation_at_fermi_level_percent": -58, "with_spin_orbit": {"sizes_of_spin_moments_μB": {"Fe": {"from": 2.85, "to": 3.14}, "Pd": 0.43, "Pt": 0.5}, "net_spin_moment_μB_per_formula_unit": 18.38}, "without_it_on_the_same_k_points": {"sizes_of_spin_moments_μB": {"Fe": {"from": 2.85, "to": 3.14}, "Pd": 0.43, "Pt": 0.5}, "net_spin_moment_μB_per_formula_unit": 18.4}, "list_of_orders": [{"order": "parallel spins", "energy_meV_per_magnetic_atom": 0}, {"order": "spins opposed in none of the Fe2–Fe3 pairs at 2.57 Å, half of the Fe1–Fe3 pairs at 2.57 Å and none of the Fe1–Fe1 pairs at 3.17 Å", "energy_meV_per_magnetic_atom": 156}, {"order": "spins opposed in half of the Fe2–Fe3 pairs at 2.57 Å, none of the Fe1–Fe3 pairs at 2.57 Å and none of the Fe1–Fe1 pairs at 3.17 Å", "energy_meV_per_magnetic_atom": 157}, {"order": "spins opposed in all of the Fe2–Fe3 pairs at 2.57 Å, none of the Fe1–Fe3 pairs at 2.57 Å and none of the Fe1–Fe1 pairs at 3.17 Å", "energy_meV_per_magnetic_atom": 305}]}, "structure": {"cell": {"a": 6.295, "b": 8.128, "c": 4.059}, "sites": [["Fe", "4e", 0.25, 0.25, 0], ["Fe", "4h", 0.2496, 0, 0.5], ["Fe", "4j", 0, 0.2497, 0.5], ["Pd", "2a", 0, 0, 0], ["Pt", "2b", 0.5, 0, 0]], "relaxed_in": "r²SCAN", "starting_structure": "a calculated one from the Alexandria database"}, "ground_state": {"method": "r²SCAN", "program": "dft", "energy_above_hull_meV_per_atom": 61}, "notes_on_the_results": {"notes": ["By their coarse meshes of k-points, the list's energies can be several meV off.", "The polarisation is averaged over about 0.1 eV, and is negative since it favours the minority spin.", "This is the lowest state found from 22 collinear starts. The list's distances and energies, per Fe, are from rougher runs with fewer k-points, on the structure relaxed from parallel spins. With the two compared states relaxed and with the full k-points, the best other state lies 141 meV per Fe higher. The list leaves out further states, from +188 up."]}}